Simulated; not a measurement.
{"title": "Diffusion of Os through ε-TaN, by Ta vacancies", "series": ["Guests in ε-TaN, on the Ta site", "Os in conducting nitrides, on a metal's site"], "method": "Plane-wave PAW DFT in our DFT code, in a neutral periodic cell of the ideal crystal, of fixed size, at 0 K, with no zero-point energy or spin–orbit coupling. The learned potential PET-OMat-S 1.0 proposed starting structures, and gives none of the values. r²SCAN relaxed them with quicker settings: a 2×2×2 k-mesh, a smearing of 0.2 eV, coarser grids, larger cores for a host's late metals, and plane waves that fade out around 390 eV. r²SCAN's energies are single points at those structures, on a 5×4×4 mesh (interpolated from a coarser one) with that cutoff at 570 eV and a search for lower electronic and magnetic states, and are extrapolated from a smearing of 0.1 eV to none. PBEsol, RPBE and optB86b-vdW gave single points on the coarse mesh, with spin only where r²SCAN has moments and with those structures stretched to each one's own lattice, and take r²SCAN's correction for the mesh. Tantalum has 13 valence electrons.", "search": "The potential found 37 forms and tried 154 paths between them. r²SCAN then made 25 relaxations, screened the saddles that could matter by single points, and made 11 climbing-image elastic bands, from bent starts. No saddle's vibrations were calculated. The search allows one vacancy, within 6.1 Å of the guest, and at most one host atom on a wrong site, so it leaves out clusters of vacancies. This is diffusion through the perfect lattice, while in a real film grain boundaries are often much faster.", "definitions": "The migration barrier is the highest saddle of the lowest path found on which the guest can travel without end, over the defect's lowest form. The pair has to travel as a whole, so the vacancy must also get round the guest, or leave it and come back. A binding energy is positive where the two attract. The activation energies are the highest saddle over the lone guest on its site, with and without the cost of making the vacancy, and hold at low temperature while few guests are paired. But where a vacancy costs less than the binding energy, most guests on these sites are paired in equilibrium, so the one with equilibrium vacancies counts from the pair, and equals the migration barrier. Clusters aren't allowed for. A guest that prefers another sort of site has to pay that difference too. A removed host atom goes to a reservoir at either of two limits. Each is where the host meets that pure element (body-centred cubic Ta; N₂ gas) or, if that comes first, where the other element's vacancies cost nothing. Each method has its own limits, which are named as in r²SCAN. These are outer bounds, which ignore antisites, the host's other compounds and any that the guest would form. A relaxation volume is by how much the defect would swell the crystal at a fixed shape (which the bulk modulus also assumes), and directions are on the conventional cell's three axes.", "known_errors": "Against measurements, the main method's activation energies with equilibrium vacancies, taken at a pure element's chemical potential or midway between the two and not at these records' narrower limits, were 51% off on average (2.25 eV, and at worst 101% too high, for Mo in MoSi₂) for 10 cases in TiC, ZrC, NbC, NiAl, MoSi₂, TiSi₂, CoSi₂ and TiN, and 9 were too high. That misses our mark for the values. The other functionals erred alike. The cell's size and the search's limits explain a part. The rest, which wasn't tested, is probably that real samples are off stoichiometry, and diffuse by clusters of defects or along boundaries. So diffusion in a real film may be many decades faster. The barrier wasn't checked apart from the other terms. In tests, a final mesh 1.6 times as dense moved 9 barriers by 0.01 eV on average (0.4% of their size, and 0.03 eV at most), and 21 vacancies' formation energies by 0.03 eV on average (1.4% of their size, and 0.13 eV at most). Cells of twice the size moved 14 barriers by 0.09 eV on average (3.0% of their size, and 0.39 eV at most), and 12 vacancies' formation energies by 0.07 eV on average (2.3% of their size, and 0.29 eV at most). VASP in our DFT code's place moved 7 barriers by 0.01 eV on average (0.3% of their size, and 0.02 eV at most), and 4 vacancies' formation energies by 0.01 eV on average (0.3% of their size, and 0.02 eV at most). The search can miss a lower path or form. Of 53 routes that a test searched again, twice as hard and with other potentials, 4 ended with a saddle or a resting form over 0.1 eV lower, and 2 with one that much higher, by up to 23% of the barrier. Binding energies are less sure in proportion. The denser mesh moved 7 of them by 0.03 eV on average (9% of their size, and 0.06 eV at most), and the larger cells moved 10 by 0.04 eV (10%, and 0.14 eV at most).", "host": {"name": "ε-TaN", "structure": "the hexagonal ε phase", "space_group": "P-62m (189)", "r²SCAN lattice constants, Å": [5.201, 5.201, 2.909], "r²SCAN bulk modulus, GPa": 324, "supercell": "270 sites, at least 14.55 Å from their images", "formation energy, eV per atom": {"r²SCAN": -1.35, "PBEsol": -1.34, "RPBE": -0.98, "optB86b-vdW": -1.34}, "r²SCAN mean Bader charges, e": {"Ta": 1.72, "N": -1.72}, "r²SCAN chemical potentials, in eV from the pure elements'": {"Ta-rich": {"Ta": 0.0, "N": -2.7}, "N-rich": {"Ta": -2.7, "N": 0.0}}}, "values": {"migration barrier, eV": {"r²SCAN": 3.64, "PBEsol": 3.75, "RPBE": 3.3, "optB86b-vdW": 3.64}, "vacancy's formation energy, eV": {"against pure Ta": {"r²SCAN": 2.78, "PBEsol": 2.95, "RPBE": 2.15, "optB86b-vdW": 2.82}, "Ta-rich": {"r²SCAN": 2.78, "PBEsol": 2.95, "RPBE": 2.15, "optB86b-vdW": 2.82}, "N-rich": {"r²SCAN": 0.08, "PBEsol": 0.26, "RPBE": 0.19, "optB86b-vdW": 0.14}}, "activation energy with equilibrium vacancies, eV": {"Ta-rich": {"r²SCAN": 6.12, "PBEsol": 6.41, "RPBE": 5.19, "optB86b-vdW": 6.19}, "N-rich": {"r²SCAN": 3.64, "PBEsol": 3.75, "RPBE": 3.3, "optB86b-vdW": 3.64}}, "binding energy of the lowest pair, eV": {"r²SCAN": 0.3, "PBEsol": 0.28, "RPBE": 0.26, "optB86b-vdW": 0.26}, "activation energy at a fixed concentration of vacancies, eV": {"r²SCAN": 3.34, "PBEsol": 3.47, "RPBE": 3.04, "optB86b-vdW": 3.37}, "the path's highest hop that moves the guest": {"in which": "the guest moves 1.83 Å", "its top over the lowest pair, eV": {"r²SCAN": 2.29, "PBEsol": 1.96, "RPBE": 2.22, "optB86b-vdW": 2.01}}, "directions": "That barrier is for travel along [0 0 1] or any equivalent. A vacancy that goes further than 6.1 Å from the guest wasn't tried, and might open more directions at that barrier.", "migration barrier in all three dimensions (an upper bound), eV": {"r²SCAN": 5.1, "PBEsol": 5.14, "RPBE": 4.73, "optB86b-vdW": 4.99}, "agreement": "r²SCAN, PBEsol, RPBE and optB86b-vdW put the migration barrier from 3.30 to 3.75 eV, a spread of 12% of r²SCAN's value."}, "rates": {"about": "Each is log₁₀ of a rate in s⁻¹, as ν exp(−E/kT) with that functional's energy. ν is 3.7 THz, the frequency in a sine-shaped well of the limiting hop's r²SCAN height, length and mass. That leaves out the entropy and the number of equivalent hops, which can add two or more decades, and an error of 0.1 eV is 0.75 decades at 400 °C.", "one pair's passages over the highest saddle": {"100 °C": {"r²SCAN": -36.6, "PBEsol": -38.1, "RPBE": -32.0, "optB86b-vdW": -36.5}, "400 °C": {"r²SCAN": -14.7, "PBEsol": -15.5, "RPBE": -12.1, "optB86b-vdW": -14.7}, "800 °C": {"r²SCAN": -4.5, "PBEsol": -5.1, "RPBE": -2.9, "optB86b-vdW": -4.5}}}, "the lowest form, in r²SCAN": {"form": "The guest is on a site of Ta, 0.09 Å from its centre. Empty site: Ta (3.4 Å from the guest).", "guest's nearest atoms' distances, Å": {"N": [1.99, 2.0, 2.03]}, "guest's Bader charge, e": 0.2, "guest's Bader volume, Å³": 18.5, "guest's moment, μB": 0.0, "relaxation volume, Å³": -5.1, "atoms around the guest (x y z from it, Å)": "N -1.00 -1.72 -0.06; N -0.98 1.75 -0.08; N 2.02 -0.02 -0.10; Ta 0.03 0.00 2.82; Ta 0.01 -0.03 -3.01; N -3.14 0.01 -0.10; N 1.61 2.74 -0.09; N 1.66 -2.72 -0.05; Ta 0.04 -3.00 1.25; Ta -2.57 -1.49 1.36; Ta -2.58 1.51 1.36; Ta -2.49 -1.53 -1.54; Ta 0.03 3.01 1.36; Ta 2.63 1.49 1.36; Ta 2.65 -1.51 1.36; Ta -2.57 1.50 -1.54; Ta 0.03 3.01 -1.54; Ta 2.58 -1.57 -1.53; Ta 2.63 1.49 -1.54; N -0.98 -1.76 2.80; N -0.98 1.76 2.81; N 2.06 0.00 2.81"}, "the highest saddle, in r²SCAN": {"on a hop in which": "an atom of Ta moves 2.67 Å", "that atom's nearest atoms' distances, Å": {"N": [1.9, 1.91, 1.93]}, "guest's nearest atoms' distances, Å": {"N": [2.0, 2.02, 2.05]}, "guest's Bader charge, e": -0.01, "guest's Bader volume, Å³": 18.7, "guest's moment, μB": 0.03, "relaxation volume, Å³": 4.1, "atoms around the guest (x y z from it, Å)": "N 1.97 -0.11 -0.27; N -1.32 -1.49 -0.34; N -1.18 1.65 -0.30; Ta -0.12 -0.12 2.59; Ta -0.17 -2.98 -0.05; N 1.46 2.65 -0.31; Ta 2.49 1.40 1.15; Ta -0.13 2.89 1.13; Ta 2.52 -1.62 1.17; Ta -0.18 -0.13 -3.24; N 1.93 -0.10 2.62; N -1.15 1.65 2.60; Ta -2.75 1.43 1.14; Ta 2.47 1.39 -1.75; N 1.72 -2.84 -0.29; N -3.35 -0.05 -0.31; Ta -2.76 -1.57 1.15; Ta -0.14 2.89 -1.75; N -1.19 -1.82 2.63; Ta 2.50 -1.63 -1.77"}, "path": {"about": "Energies here are r²SCAN's with the quicker settings, over form A, which is the lowest with the final ones. These hops can be repeated without end, and each round advances the guest by 2.91 Å along [0 0 1] on average.", "forms": {"A": {"energy, eV": 0.0, "form": "The guest is on a site of Ta, 0.09 Å from its centre. Empty site: Ta (3.4 Å from the guest)."}, "B": {"energy, eV": 0.18, "form": "The guest is on a site of Ta, 0.36 Å from its centre. Empty site: Ta (3.3 Å from the guest)."}, "C": {"energy, eV": 1.64, "form": "The guest lies off the sites, 1.48 Å from the nearest. Empty sites: Ta (1.5 Å from the guest), Ta (1.5 Å from the guest)."}}, "hops": [{"from": "A", "to": "B", "in which": "an atom of Ta moves 3.29 Å", "top, eV": 3.26}, {"from": "B", "to": "C", "in which": "the guest moves 1.83 Å", "top, eV": 2.16}, {"from": "C", "to": "B", "in which": "the guest moves 1.83 Å", "top, eV": 2.16}, {"from": "B", "to": "A", "in which": "an atom of Ta moves 3.29 Å", "top, eV": 3.26}, {"from": "A", "to": "A", "in which": "an atom of Ta moves 2.67 Å", "top, eV": 3.58}]}, "run_times": ["r²SCAN relaxation of the perfect supercell, in our DFT code (270 atoms): 568 s on 16 vCPUs (AMD EPYC).", "r²SCAN single points at the full cutoff, on the fine mesh with a search for lower electronic states, and on the coarse mesh, in our DFT code, 8 runs (269 to 270 atoms): 73 to 131 s each on one H100.", "single points in PBEsol, RPBE, optB86b-vdW, in our DFT code, 2 runs (269 to 270 atoms): 1,000 to 3,895 s each on 16 vCPUs (Intel Xeon).", "relaxations of a reference crystal or molecule in each functional, in our DFT code, 8 runs (1 to 6 atoms): 7 to 68 s each on 8 vCPUs (AMD EPYC, Intel Xeon).", "a search for forms and paths with the learned potential PET-OMat-S 1.0, which only proposes structures (269 atoms): 5,668 s on 8 vCPUs (AMD EPYC).", "a stretch of the search for the lowest path, which is many r²SCAN relaxations and elastic bands, in our DFT code, 2 runs (269 atoms): 397 to 2,997 s each on one H100.", "single points in PBEsol, RPBE, optB86b-vdW, in our DFT code, 2 runs (269 to 270 atoms): 24 to 218 s each on one H100.", "a search for single sites' forms with the learned potential PET-OMat-S 1.0, which only proposes structures, 2 runs (269 to 270 atoms): 429 to 2,452 s each on 4 vCPUs (AMD EPYC, Intel Xeon).", "r²SCAN relaxations of one site, in our DFT code (270 atoms): 2,321 s on 16 vCPUs (AMD EPYC 9755).", "r²SCAN relaxations of one site, in our DFT code (269 atoms): 1,953 s on 8 vCPUs (AMD EPYC)."]}